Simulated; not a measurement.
{"formula": "Cs3CaHg2Br9", "space_group": "P-3m1", "property": "electric field gradients and quadrupole couplings", "method": {"name": "r²SCAN+rVV10", "program": "dft", "known_error": "These runs use's own PAW data, which differ from the ground state's."}, "notes": ["The gradients are for atoms at rest. Vzz is the tensor's principal value of largest size. A coupling is the size of eQVzz/h, for the isotope's tabulated quadrupole moment Q (Stone, IAEA, INDC(NDS)-0833, 2021). A site's number counts its element's sites in the structure's order.", "Spin–orbit coupling is left out, which can move the gradients at and beside Hg. In our tests it moved some heavy elements' by next to nothing, and Bi's in Bi₂Se₃ by over half.", "We haven't compared a gradient at Hg with measurement, so the known error doesn't cover it."], "caution": "The crystal's structure or ground state is in some doubt; see the notes after the results.", "structure": {"cell": {"a": 7.9, "c": 9.676}, "sites": [["Cs", "1a", 0, 0, 0], ["Cs", "2d", "1/3", "2/3", 0.3307], ["Ca", "1b", 0, 0, 0.5], ["Hg", "2d", "1/3", "2/3", 0.8366], ["Br", "3e", 0.5, 0, 0], ["Br", "6i", 0.1686, 0.8314, 0.6688]], "relaxed_in": "r²SCAN+rVV10", "starting_structure": "a calculated one from the Alexandria database"}, "values": {"sites": {"Cs1": {"Vzz_1e21_V_per_m2": 0.095, "asymmetry": 0.0, "isotope": "133Cs", "quadrupole_coupling_size_MHz": 0.0079, "highest_NQR_line_MHz": 0.0017}, "Cs2": {"Vzz_1e21_V_per_m2": -0.039, "asymmetry": 0.0, "isotope": "133Cs", "quadrupole_coupling_size_MHz": 0.0032, "highest_NQR_line_MHz": 0.0007}, "Ca": {"Vzz_1e21_V_per_m2": 0.091, "asymmetry": 0.0, "isotope": "43Ca", "quadrupole_coupling_size_MHz": 0.09, "highest_NQR_line_MHz": 0.019}, "Hg": {"Vzz_1e21_V_per_m2": -0.156, "asymmetry": 0.0, "Vzz_axis": "along c", "isotope": "201Hg", "quadrupole_coupling_size_MHz": 1.46, "highest_NQR_line_MHz": 0.73}, "Br1": {"Vzz_1e21_V_per_m2": 37.0, "asymmetry": 0.0, "isotope": "79Br", "quadrupole_coupling_size_MHz": 276, "highest_NQR_line_MHz": 138}, "Br2": {"Vzz_1e21_V_per_m2": 21.0, "asymmetry": 0.0, "isotope": "79Br", "quadrupole_coupling_size_MHz": 157, "highest_NQR_line_MHz": 78.6}}}, "ground_state": {"method": "r²SCAN+rVV10", "program": "dft", "energy_above_hull_meV_per_atom": 20, "magnetic_order": "none"}, "notes_on_the_results": {"notes": ["The remaining notes are on the crystal's structure and ground state.", "At its size, the gap in r²SCAN+rVV10 is typically 20 to 40% too narrow, by our tests, and can be under half the real one."]}, "run_times": {"this_property": ["r²SCAN+rVV10 single point with electric field gradients (15 atoms, 100 k-points): 44 s on 4 vCPUs (Intel Xeon)."]}}